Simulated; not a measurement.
{"formula": "AsTe", "space_group": "P-1", "property": "phonon spectrum", "method": {"name": "harmonic phonons by finite displacements in r²SCAN+rVV10", "program": "The DFT code for the forces and phonopy 4.13 for the interpolation, with our own scripts for the force constants and sums", "known_error": "In our tests on crystals that r²SCAN makes metals without moments, the entropy at 298 K was typically 2% from the measured one and at worst 13% too low (13 crystals), the highest optical frequency at Γ, without any longitudinal shift, typically 4% and at worst 14% (14), and the zone's boundary wasn't tested."}, "notes": ["The force constants are from frozen waves at 8 distinct wavevectors, on a superlattice that is at least 9 Å across. The softest waves were calculated again with more k-points.", "The electrons are smeared by 0.15 eV, which weakens any anomaly that comes from the Fermi surface.", "The sums over the modes are given whether or not the crystal survives to each temperature, and leave out anharmonicity, thermal expansion and the electrons' part.", "The k-points can move a metal's low modes far: in our tests a denser mesh raised one by half in one metal, and made a large imaginary one real in another.", "An instability that the Fermi surface causes between the calculated wavevectors could be missed, as could a weak one to a uniform strain.", "The Debye temperature is that of a Debye spectrum with the same mean frequency, and can lie far from the usual one, which rests on the sound waves.", "Wavevectors q are in the reciprocal axes of the conventional cell.", "The values leave out spin–orbit coupling."], "caution": "Some of these results are doubtful; see the notes after them.", "structure": {"cell": {"a": 4.704, "b": 4.575, "c": 6.031, "alpha": 90.27, "beta": 77.63, "gamma": 80.3}, "sites": [["As", "2i", 0.1588, 0.1824, 0.4236], ["Te", "2i", 0.382, 0.2123, 0.7872]], "relaxed_in": "r²SCAN+rVV10", "starting_structure": "a calculated one from the Alexandria database"}, "values": {"has_imaginary_modes": null, "highest_frequency_cm-1": 242, "optical_frequencies_at_gamma_cm-1": [57, 67, 92, 111, 184, 194, 206, 212, 242], "frequencies_at_zone_boundary_cm-1": {"q = (1/2, 1/2, 0)": [10, 32, 53, 59, 74, 78, 100, 183, 192, 206, 211, 234], "q = (1/2, 1/2, 1/2)": [20, 42, 44, 53, 68, 78, 101, 186, 191, 204, 213, 232], "q = (1/2, 0, 1/2)": [20, 34, 53, 54, 79, 86, 96, 196, 196, 201, 214, 241], "q = (0, 0, 1/2)": [20, 26, 46, 49, 74, 83, 111, 191, 194, 203, 211, 241], "q = (0, 1/2, 0)": [33, 40, 43, 49, 52, 84, 104, 191, 196, 205, 206, 242], "q = (0, 1/2, 1/2)": [35, 39, 49, 51, 62, 77, 108, 191, 194, 200, 207, 241], "q = (1/2, 0, 0)": [36, 37, 55, 60, 63, 83, 97, 192, 198, 205, 213, 239]}, "dispersion_cm-1": {"(ζ, 0, 0)": {"ζ = 0": [0, 0, 0, 57, 67, 92, 111, 184, 194, 206, 212, 242], "ζ = 1/8*": [12, 15, 27, 57, 66, 89, 110, 185, 194, 206, 212, 242], "ζ = 1/4*": [24, 28, 49, 58, 64, 80, 106, 188, 196, 206, 213, 241], "ζ = 3/8*": [32, 36, 53, 60, 69, 75, 101, 191, 198, 205, 213, 240], "ζ = 1/2": [36, 37, 55, 60, 63, 83, 97, 192, 198, 205, 213, 239]}, "(0, ζ, 0)": {"ζ = 0": [0, 0, 0, 57, 67, 92, 111, 184, 194, 206, 212, 242], "ζ = 1/8*": [12, 14, 18, 56, 65, 91, 110, 186, 193, 206, 211, 242], "ζ = 1/4*": [22, 27, 34, 51, 60, 88, 108, 189, 193, 205, 210, 242], "ζ = 3/8*": [29, 36, 45, 47, 54, 85, 105, 191, 195, 205, 207, 242], "ζ = 1/2": [33, 40, 43, 49, 52, 84, 104, 191, 196, 205, 206, 242]}, "(0, 0, ζ)": {"ζ = 0": [0, 0, 0, 57, 67, 92, 111, 184, 194, 206, 212, 242], "ζ = 1/8*": [7, 9, 17, 56, 68, 91, 111, 185, 194, 205, 212, 242], "ζ = 1/4*": [13, 17, 32, 53, 71, 88, 111, 187, 194, 205, 211, 242], "ζ = 3/8*": [18, 23, 42, 50, 73, 85, 111, 190, 194, 203, 211, 241], "ζ = 1/2": [20, 26, 46, 49, 74, 83, 111, 191, 194, 203, 211, 241]}}, "density_of_states": {"bin_width_cm-1": 20, "percent_of_modes": [2, 14, 17, 13, 5, 7, 0, 0, 0, 17, 17, 4, 4]}, "mean_frequency_cm-1": 121, "mean_frequency_by_element_cm-1": {"As": 152, "Te": 90}, "debye_temperature_of_the_mean_frequency_K": 232, "widest_gap_cm-1": 71, "branch_groups": [{"branches": 7, "range_cm-1": [0, 112], "kinetic_energy_percent": {"Te": 68, "As": 32}}, {"branches": 4, "range_cm-1": [183, 214], "kinetic_energy_percent": {"As": 69, "Te": 31}}, {"branches": 1, "range_cm-1": [232, 242], "kinetic_energy_percent": {"As": 98}}], "zero_point_energy_meV_per_atom": 22.5, "vibrational_free_energy_meV_per_atom": {"50 K": 20, "100 K": 12, "200 K": -19, "298 K": -60, "600 K": -232, "1000 K": -519}, "vibrational_entropy_J_per_K_mol_atoms": {"50 K": 10.5, "100 K": 21.3, "200 K": 36.0, "298 K": 45.4, "600 K": 62.5, "1000 K": 75.1}, "isochoric_heat_capacity_J_per_K_mol_atoms": {"50 K": 12.3, "100 K": 18.8, "200 K": 23.0, "298 K": 24.0, "600 K": 24.7, "1000 K": 24.9}, "isochoric_specific_heat_at_298_K_J_per_g_K": 0.237, "mean_on_site_force_constant_N_per_m": {"As": 129, "Te": 89}, "rms_displacement_along_one_axis_at_298_K_Å": null, "rms_displacement_along_one_axis_at_0_K_Å": null, "rms_displacement_by_axis_at_298_K_Å": null}, "ground_state": {"method": "r²SCAN+rVV10", "program": "dft", "energy_above_hull_meV_per_atom": 85, "magnetic_order": "none"}, "notes_on_the_results": {"notes": ["No mode is imaginary at the wavevectors that were calculated. Between them the interpolation dips to 15i cm⁻¹ in a few modes, which is probably its own error. Calculated directly at q = (1/5, 1/5, 1/5), where it gave 14i, the lowest mode is 20 cm⁻¹.", "The zone's boundary is listed only where a wave doubles the cell. The softest mode there has 59% of its kinetic energy on Te and 41% on As.", "The displacements are unsettled and may be far off, and the sums at 50 to 200 K are less sure than the rest, since they rest on the longest waves, which the interpolation makes too soft.", "A mode at Γ or on the zone's boundary is too soft, beside the calculation's noise, to be sure of its frequency or that it's real.", "It's calculated as a metal, without LO–TO splitting, so if the real crystal has a gap, the top of each band of modes may be too low.", "The dispersion's lines are in the reciprocal axes of the conventional cell, and run from Γ up to the wave that doubles the primitive cell. A point with * is interpolated, which is least sure for the lowest branches, and can make a real mode imaginary. On a superlattice under 10 Å across, a low mode with * can be off by half or more, as one was in our test of HfVGe. Here the interpolation may well make the lowest modes too soft.", "The remaining notes are on the crystal's structure and ground state.", "Another structure of this formula, one built by analogy with a form of SbTe, in space group P-3m1, whose strongest bonds, judged by their lengths, form layers, lies 48 meV per atom below the crystal.", "The ground state's bands, in r²SCAN+rVV10, touch or overlap only slightly, and that functional can close a real gap."]}, "run_times": {"this_property": ["r²SCAN+rVV10 single point, 88 runs: from 13 s (4 atoms, 1,152 k-points) to 2.8 min (8 atoms, 1,280 k-points) on 16 vCPUs, summing to 68 min.", "phonopy, phonon spectrum and thermal properties from given force constants (4 atoms): 2 s on 4 vCPUs (AMD EPYC).", "phonopy, phonon density of states from given force constants (4 atoms): 1 s on 4 vCPUs (AMD EPYC).", "phonopy, phonon dispersion from given force constants (4 atoms): 2 s on 4 vCPUs (AMD EPYC).", "Together these used 18 vCPU-hours."]}}